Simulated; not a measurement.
{"formula": "ZnP2", "space_group": "P4_32_12", "property": "a calculation that gave no result", "of": {"calculation": "a search for hops corrected by DFT", "settings": {"ion": "Zn", "by": "interstitial", "directions": 1}}, "method": {"name": "a search for hops corrected by DFT, for the crystal as relaxed in r²SCAN", "program": "UPET 0.3.1, and the DFT code"}, "notes": ["The remaining notes are on the crystal's structure and ground state.", "The gap in r²SCAN is typically 20 to 30% too narrow, by our tests."], "structure": {"cell": {"a": 5.059, "c": 18.432}, "sites": [["Zn", "8b", 0.1374, 0.3457, 0.1991], ["P", "8b", 0.0087, 0.0178, 0.374], ["P", "8b", 0.1808, 0.6967, 0.441]], "relaxed_in": "r²SCAN", "starting_structure": "a measured one from the Crystallography Open Database"}, "ground_state": {"method": "r²SCAN", "program": "dft", "energy_above_hull_meV_per_atom": 0, "magnetic_order": "none"}, "notes_on_the_results": {"notes": ["No barrier is given for interstitial Zn, since DFT didn't settle the saddle in 10 steps from the learned potential's structure. The search ran in the learned potential PET-MAD, in a supercell of 96 atoms that repeats every 10.1 Å, with the crystal's lattice held. The interstitial is made by adding Zn²⁺, against a uniform background charge. As the potential relaxes it in this supercell, without DFT, the interstitial can rest in several forms. Form A is at (0.29, 0.24, 0.49), with 4 P at 2.55 to 2.76 Å and 2 Zn at 2.49 to 2.52 Å. Form B, which is 0.08 eV higher, is at (0.16, 0.30, 0.03), with 5 P at 2.50 to 2.79 Å and 3 Zn at 2.47 to 2.85 Å. Form C, which is 0.21 eV higher, is at (0.46, 0.05, 0.19), with 5 P at 2.53 to 2.84 Å and 3 Zn at 2.52 to 2.83 Å. In r²SCAN, form C is the lowest, and form A is 0.06 eV higher and form B is 0.25 eV higher. Energies are counted from the interstitial's lowest form, and the potential's values, in the same supercell, are in brackets. Those values, all of the potential's other figures below and the lengths of the hops come from structures that the potential relaxed and DFT didn't. The potential's figures are counted from its own lowest form, which it puts 0.21 eV below the one that is lowest in r²SCAN. The interstitial's hops calculated in r²SCAN are one from form C to form A, of 1.84 Å, with its saddle at 0.01 eV (0.31); one from form C to form B, of 1.40 Å, at 0.51 eV (0.25). DFT's steps broke off before they had settled the saddle at 0.51 eV, so that energy is only the last step's, and is no result. The potential's own energies, on structures that it relaxed and DFT didn't, give 0.31 eV in this supercell. Taken as they stand, DFT's give a path along ⟨110⟩ at 0.51 eV. That figure comes from a run that broke down, so it is no result. The path also needs 1 other kind of hop, with a lower saddle, which only the potential calculated. As the potential relaxes it, form A has equivalent places 0.7 Å apart, which the search counts as one. No saddle was sought for the step between them, so if the path needs that step, the barrier may be higher. In the supercell the potential has 0.31 eV for the saddle that limits its own easiest path, and on the same structures, with no atom moved, a second potential, PET-OMat, has 0.30 eV."]}, "run_times": {"this_calculation": ["The learned potential PET-MAD, relaxations and nudged elastic bands for an interstitial's hops, then single points of the smaller cell in PET-OMat (97 atoms, at least 62 paths, minima and saddles relaxed again with 193 atoms): 82 min on 16 vCPUs (Intel Xeon).", "The learned potential PET-MAD, finite-difference Hessian to precondition DFT's steps, 5 runs (97 atoms): 65 to 76 s each on 4 vCPUs (Intel Xeon), summing to 6.0 min.", "r²SCAN single point, 21 runs (97 atoms, 1 k-point, charged cell): 10 to 18 s each on 16 vCPUs (AMD EPYC), summing to 5.0 min.", "Together these used 24 vCPU-hours."]}}